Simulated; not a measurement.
{"formula": "C13H20BrNO2", "space_group": "P-1", "property": "band gap", "method": {"name": "HSE06, without phonons or spin–orbit coupling, but for the values that name the coupling", "program": "dft", "known_error": ""}, "notes": ["Coordinates of k are in the reciprocal axes of the conventional cell."], "values": {"band_gap_eV": 3.95, "gap_type": "direct", "valence_top_at": "zone-boundary point k = (0, 0.5, −0.5)", "conduction_bottom_at": "zone-boundary point k = (0, 0.5, −0.5)", "least_direct_gap_eV": 3.95, "band_gap_with_spin_orbit_eV": 3.88}, "structure": {"cell": {"a": 7.396, "b": 6.877, "c": 13.819, "alpha": 88.44, "beta": 80.31, "gamma": 74.57}, "sites": [["C", "2i", 0.0187, 0.2183, 0.2554], ["C", "2i", 0.0233, 0.2153, 0.081], ["C", "2i", 0.0369, 0.2428, 0.4368], ["C", "2i", 0.0554, 0.2516, 0.6092], ["C", "2i", 0.0514, 0.7397, 0.4649], ["C", "2i", 0.0841, 0.7451, 0.639], ["C", "2i", 0.2336, 0.2185, 0.4137], ["C", "2i", 0.2208, 0.909, 0.8113], ["C", "2i", 0.2508, 0.2281, 0.5857], ["C", "2i", 0.2327, 0.5414, 0.817], ["C", "2i", 0.3394, 0.2135, 0.488], ["C", "2i", 0.3778, 0.8647, 0.8729], ["C", "2i", 0.452, 0.0482, 0.879], ["H", "2i", 0.0148, 0.7335, 0.3147], ["H", "2i", 0.0621, 0.7585, 0.9774], ["H", "2i", 0.1081, 0.3226, 0.2376], ["H", "2i", 0.1118, 0.0645, 0.2463], ["H", "2i", 0.1085, 0.3236, 0.0767], ["H", "2i", 0.1129, 0.0607, 0.0781], ["H", "2i", 0.1158, 0.053, 0.8321], ["H", "2i", 0.1414, 0.44, 0.8178], ["H", "2i", 0.204, 0.7193, 0.4482], ["H", "2i", 0.3059, 0.2032, 0.3381], ["H", "2i", 0.2798, 0.9109, 0.7339], ["H", "2i", 0.3024, 0.5184, 0.8813], ["H", "2i", 0.335, 0.2207, 0.6437], ["H", "2i", 0.3289, 0.823, 0.9479], ["H", "2i", 0.3398, 0.1721, 0.9189], ["H", "2i", 0.3367, 0.5215, 0.7503], ["H", "2i", 0.41, 0.7976, 0.2086], ["H", "2i", 0.4904, 0.1992, 0.4697], ["H", "2i", 0.4307, 0.988, 0.079], ["H", "2i", 0.4951, 0.7376, 0.8415], ["O", "2i", 0.257, 0.7071, 0.6186], ["O", "2i", 0.4851, 0.8917, 0.2171], ["N", "2i", 0.1069, 0.7531, 0.8217], ["Br", "2i", 0.2329, 0.6366, 0.1354]], "relaxed_in": "r²SCAN+rVV10", "starting_structure": "a measured one from the Crystallography Open Database"}, "ground_state": {"method": "r²SCAN+rVV10", "program": "dft", "energy_above_hull_meV_per_atom": 165, "band_gap_eV": 3.03, "magnetic_order": "none"}, "notes_on_the_results": {"notes": ["The conduction bands are as low at the zone-boundary point k = (0, 0.5, 0), to within 0.01 eV.", "The gap with spin–orbit coupling is HSE06's, less the 0.07 eV that the coupling takes from the gap in r²SCAN on this structure.", "The remaining notes are on the crystal's structure and ground state.", "Its volume ends 7% smaller than in the measured structure from which it began. The calculation leaves out thermal and zero-point expansion."]}, "run_times": {"this_property": ["HSE06 single point with band energies (74 atoms, 12 k-points, bands at 6 k-points): 33 s on 32 vCPUs (Intel Xeon).", "r²SCAN single point, 2 runs (74 atoms): 10 s (18 k-points) and 30 s (72 k-points) on 16 vCPUs (Intel Xeon).", "r²SCAN single point with band energies, 3 runs (74 atoms, 18 k-points): from 14 s (bands at 60 k-points) to 73 s (bands at 87 k-points) on 16 vCPUs, summing to 1.7 min.", "r²SCAN+SOC single point with band energies (74 atoms, 18 k-points, with a search for the band edges over many further k-points): 72 s on 16 vCPUs (Intel Xeon).", "Together these used 75 vCPU-minutes.", "Of these, the runs added for a study of the band edges with spin–orbit coupling (methods run: r²SCAN, r²SCAN+SOC) used 57 vCPU-minutes.", "A calculation may also rest on runs that weren't added for it."]}}